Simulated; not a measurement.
{"series": "Guests put into the same voids of amorphous Ni₅₀Zr₅₀, in which only the guest changes", "guest": "Ga", "host": "amorphous Ni₅₀Zr₅₀", "what": "One extra Ga atom, put in turn into each cell's roomiest void and the roomiest that lies 4.5 Å or more from that, and the lowest way that was found out of the place in which it comes to rest. That can be the site of a host atom, which it has pushed away. These are single hops, often uphill or with neighbours moving too, and not a path across the film.", "method": "Plane-wave PAW DFT in our DFT code, in neutral cells at the host's own lattice, with a Gaussian smearing of 0.1 eV and no vibrational terms. r²SCAN relaxed the atoms to about 0.025 eV/Å, and ran climbing-image elastic bands to 0.06, at the one k-point (¼, ¼, ¼) and without the program's default test that a top has only one unstable direction. Its energies are single points with a search for lower electronic states, on a shifted 2×2×2 mesh, with a smooth cutoff centred on 510 eV, and are extrapolated to no smearing. PBEsol and RPBE have the same structures, scaled to the host's volume in that functional, with no relaxation or search of their own, so a very low barrier can come out negative. They start from r²SCAN's state, or for a foreign guest from V to Ni afresh, with a moment on it.", "search": "The learned potential PET-MAD-S 1.6 let the guest fall, up to six times, to any lower state that it found within 2 Å or behind a barrier under 0.3 eV. It then pulled it in up to 16 directions until it rested in a well 2 Å or more away, and relaxed up to six of those paths. r²SCAN ran up to four of the lowest. From r²SCAN's start, another learned potential then made bands to up to 32 points around the guest, and r²SCAN ran up to three of the lowest. Where r²SCAN met a lower start, both searches proposed again from there, for up to six rounds in all. r²SCAN's lowest band from the last start that moves the guest 1.8 Å or more is given, with any that ends in a well preferred.", "definitions": "The solution energy is the cell's with the guest, less the host's and that of an atom of the guest's element. Where the host relaxed to a lower state once the guest was taken out, that state is the reference (host_settled_by_eV). The barrier is the path's top over its start, and the top over the element is the sum of those two. Any settling of the glass along the path counts in its top and end. An element's reference is its crystal, relaxed in each functional: orthorhombic (α) Ga. A rate is (kT/h) exp(−barrier/kT), with that prefactor assumed, for a guest that is already at the start. It ignores the hop back, and so is no rate of diffusion. Neighbours lie within 0.45 Å of the sum of the two covalent radii. Charges and volumes are Bader's, and are null where the program warned of unstable basins at or beside the guest, and for Be, whose charges proved erratic. Moments are Hirshfeld's, and in a host that is otherwise no magnet a small one on the cell alone may be an artefact. atoms_near lists those within 3.6 Å of the guest, by their x, y and z from it in Å. band is at the one k-point, and gives each image's distance of the guest from its start in Å, and its energy in eV. Of the other bands, an unfinished one was usually stopped as too high, so its top is no saddle, and one to no well ends under 0.05 eV below its top. band's_warnings are the program's own codes. estimated_change_at_a_relaxed_volume_eV comes from the pressures and the bulk modulus, and isn't included in any value.", "lab_check": "This missed its check. In 16 scored cases in glasses of metals alone, the main method's mean barrier was on average 48% from the measured activation energy of diffusion (Hahn et al., 1987; Dörner and Mehrer, 1991; Sharma et al., 1994; Faupel et al., 2003; Rigoni et al., 2024), and too low in all, where our mark was 20%. So these single hops' barriers and rates shouldn't be taken for those of long-range diffusion. Changes between guests in one glass were off by a mean of 0.18 eV, or 65% of their measured size, and 8 of the 8 over 0.3 eV had the right sign. Ag's mean barrier in CuZr was 32% over a doubtful measurement that we had set aside beforehand. No solution energy was checked.", "known_errors": "Sites differ, so in nitrides and carbides a case's mean solution energy has a standard error of about 0.24 eV (34% of its typical size), and its mean barrier one of 0.23 eV (18%). In other hosts those are 0.16 eV (26%) and 0.18 eV (16%). A missed path leaves a barrier too high, and a missed site leaves a solution energy too high and usually its barrier too low. A settling of the glass that no run exposed counts as binding, and leaves a solution energy too low. The later rounds of the search lowered the first round's top by over 0.1 eV in 161 of 791 voids. In 5% of hops the motion across the top is chiefly the host's, so the barrier of the guest's own step may differ. In 15 cases, a search twice as hard from another seed moved 90 solution energies by a mean of 0.24 eV (31% of their mean size): 22 down and 14 up by over 0.1 eV, and at worst by 2.0. It moved 88 barriers by a mean of 0.29 eV (22% of their mean size): 22 down and 24 up by over 0.1 eV, and at worst by 2.5. It moved those 15 cases' mean barriers by a mean of 0.16 eV (12% of their mean size). Going from the one k-point to the mesh moved 1309 barriers of voids and vacancies by a mean of 0.05 eV (5% of their mean size), and a 3×3×3 mesh then moved 16 voids' barriers by a mean of 0.02 eV (1% of their mean size). VASP's r²SCAN, on the same structures, differed from 23 barriers by a mean of 0.005 eV (0.5% of their mean size). The test of a top's order left 13 voids' barriers unchanged, 12 of them in metallic glasses. Three more, in trial cells of nitrides, gave no comparison, as the repeat found a lower start. No larger cell was tried.", "the_host": {"cells": "3 periodic cells with no surface, chosen from four or five for a low energy and no strong Bragg peak, though so small a cell can be partly ordered or demixed. Learned potentials quenched them from the melt (NEP89, under 1 GPa, at about 1, 20 and 30 K/ps). The learned PET-MAD-S 1.6 annealed each briefly and kept whichever of 380 or more local disturbances, swaps of unlike atoms among them, lowered it, and r²SCAN relaxed it to about zero stress. Such a glass can still settle further, and a deposited film can be more porous, less pure or crystalline.", "atoms_in_a_cell": {"Ni": 50, "Zr": 50}, "in_r²SCAN_without_spin": {"density_g_cm3": 7.52, "one_cell's_rough_bulk_modulus_GPa": 140, "states_at_the_Fermi_level_per_eV_and_atom": 0.84, "mean_Bader_charges_e": {"Ni": -1.28, "Zr": 1.28}}}, "over_the_voids": {"solution_energy_eV": {"count": 6, "mean": {"r²SCAN": -0.74, "PBEsol": -0.7, "RPBE": -0.61}, "r²SCAN's_range": [-0.98, -0.36], "r²SCAN's_standard_error": 0.1, "methods'_agreement_beyond_0.05_eV": {"on_each_member's_sign": {"agree": 6, "disagree": 0}, "on_each_pair's_order": {"agree": 11, "disagree": 0, "too_close_to_tell": 4}}}, "barrier_eV": {"count": 6, "mean": {"r²SCAN": 0.74, "PBEsol": 0.77, "RPBE": 0.72}, "r²SCAN's_range": [0.24, 1.25], "r²SCAN's_standard_error": 0.15, "methods'_agreement_beyond_0.05_eV": {"on_each_member's_sign": {"agree": 6, "disagree": 0}, "on_each_pair's_order": {"agree": 14, "disagree": 0, "too_close_to_tell": 1}}}, "top_over_the_element_eV": {"count": 6, "mean": {"r²SCAN": 0.0, "PBEsol": 0.08, "RPBE": 0.11}, "r²SCAN's_range": [-0.7, 0.33], "r²SCAN's_standard_error": 0.16, "methods'_agreement_beyond_0.05_eV": {"on_each_member's_sign": {"agree": 5, "disagree": 0, "too_close_to_tell": 1}, "on_each_pair's_order": {"agree": 12, "disagree": 2, "too_close_to_tell": 1}}}}, "voids": [{"cell": 1, "solution_energy_eV": {"r²SCAN": -0.95, "PBEsol": -0.9, "RPBE": -0.75}, "barrier_eV": {"r²SCAN": 0.75, "PBEsol": 0.73, "RPBE": 0.71}, "top_over_the_element_eV": {"r²SCAN": -0.2, "PBEsol": -0.17, "RPBE": -0.05}, "end_over_start_eV": {"r²SCAN": 0.31, "PBEsol": 0.31, "RPBE": 0.28}, "log10_of_the_hop's_rate_per_s": {"100 °C": {"r²SCAN": 2.8, "PBEsol": 3.0, "RPBE": 3.3, "spread": 0.5}, "400 °C": {"r²SCAN": 7.6, "PBEsol": 7.6, "RPBE": 7.8, "spread": 0.2}}, "in_r²SCAN": {"start's_distance_from_the_void_Å": 0.5, "at_the_start": {"neighbours": {"Ni": {"count": 5, "shortest_Å": 2.36, "mean_Å": 2.52}, "Zr": {"count": 5, "shortest_Å": 2.74, "mean_Å": 2.85}}, "charge_e": -0.47, "volume_Å³": 15.9, "moment_μB": 0.0, "atoms_near": "Ni -1.48 -1.33 1.27; Ni 2.16 -0.69 -0.75; Ni -1.97 0.86 -1.15; Ni 0.23 -2.52 -0.25; Zr 1.52 -0.71 2.17; Zr 0.04 2.66 -0.70; Zr 0.14 0.10 -2.82; Ni 0.60 1.99 1.96; Zr -1.86 1.13 1.94; Zr -2.16 -1.77 -1.19; Ni 2.22 1.41 -2.02; Zr 2.96 1.73 0.62"}, "host_atoms_displaced_over_1_Å_at_the_start": {}, "rise_in_the_cell's_pressure_on_insertion_GPa": 1.37, "estimated_change_at_a_relaxed_volume_eV": {"solution_energy": -0.07, "barrier": -0.01}, "at_the_top": {"neighbours": {"Ni": {"count": 4, "shortest_Å": 2.35, "mean_Å": 2.48}, "Zr": {"count": 6, "shortest_Å": 2.73, "mean_Å": 3.0}}, "charge_e": -0.38, "volume_Å³": 17.1, "moment_μB": 0.0, "atoms_near": "Ni 1.34 -1.68 -0.95; Ni 0.40 0.27 2.44; Ni -1.18 1.40 -1.69; Ni -0.67 -2.51 0.04; Zr -1.11 2.16 1.25; Zr -1.18 -1.23 -2.21; Zr 2.67 0.31 1.14; Ni 2.71 0.26 -1.46; Zr -1.91 -0.87 2.37; Zr 0.91 2.80 -1.17; Zr 1.02 -2.47 1.83; Ni 1.46 2.74 1.41; Ni -2.89 -1.97 -0.38"}, "moving_most_across_the_top": "the guest", "at_the_end": {"neighbours": {"Ni": {"count": 5, "shortest_Å": 2.43, "mean_Å": 2.48}, "Zr": {"count": 5, "shortest_Å": 2.74, "mean_Å": 2.87}}, "charge_e": -0.42, "volume_Å³": 16.3, "moment_μB": 0.0}, "jump_Å": 2.23, "neighbours_left_behind": 4, "other_atoms_that_moved_over_1_Å": ["Ni 2.4"], "band": [[0.0, 0.0], [0.2, 0.07], [0.4, 0.12], [0.6, 0.15], [0.9, 0.33], [1.1, 0.61], [1.4, 0.69], [1.9, 0.54], [2.2, 0.39], [2.2, 0.33]], "other_bands'_tops_eV": ["1.14", "0.90 (unfinished)", "1.15 (unfinished)", "1.38 (unfinished)", "1.52 (unfinished)"], "moved_with_spin": false, "rise_in_the_cell's_pressure_from_start_to_top_GPa": 0.05}}, {"cell": 1, "took_the_site_of_a_host_atom": "Ni", "solution_energy_eV": {"r²SCAN": -0.94, "PBEsol": -0.82, "RPBE": -0.74}, "barrier_eV": {"r²SCAN": 0.24, "PBEsol": 0.17, "RPBE": 0.16}, "top_over_the_element_eV": {"r²SCAN": -0.7, "PBEsol": -0.65, "RPBE": -0.58}, "end_over_start_eV": {"r²SCAN": 0.02, "PBEsol": -0.03, "RPBE": -0.01}, "log10_of_the_hop's_rate_per_s": {"100 °C": {"r²SCAN": 9.6, "PBEsol": 10.6, "RPBE": 10.7, "spread": 1.1}, "400 °C": {"r²SCAN": 11.3, "PBEsol": 11.9, "RPBE": 11.9, "spread": 0.6}}, "in_r²SCAN": {"start's_distance_from_the_void_Å": 2.3, "at_the_start": {"neighbours": {"Ni": {"count": 4, "shortest_Å": 2.33, "mean_Å": 2.54}, "Zr": {"count": 6, "shortest_Å": 2.74, "mean_Å": 2.87}}, "charge_e": -0.79, "volume_Å³": 18.5, "moment_μB": 0.0, "atoms_near": "Ni 1.91 -0.65 1.16; Ni -0.43 1.72 -1.53; Ni 0.64 1.65 1.96; Zr 0.09 -2.69 0.49; Zr -1.79 1.63 1.32; Zr -2.64 -0.55 -0.72; Zr 2.16 1.84 -0.22; Ni -1.88 -1.42 1.63; Zr 2.13 -1.20 -1.68; Zr 0.12 -0.59 3.07; Zr -0.73 -0.21 -3.43"}, "host_atoms_displaced_over_1_Å_at_the_start": {"Ni": 9, "Zr": 2}, "rise_in_the_cell's_pressure_on_insertion_GPa": 1.52, "estimated_change_at_a_relaxed_volume_eV": {"solution_energy": -0.08, "barrier": 0.01}, "at_the_top": {"neighbours": {"Ni": {"count": 3, "shortest_Å": 2.39, "mean_Å": 2.52}, "Zr": {"count": 6, "shortest_Å": 2.78, "mean_Å": 2.91}}, "charge_e": -0.81, "volume_Å³": 19.8, "moment_μB": 0.0, "atoms_near": "Ni 0.45 1.62 -1.71; Ni 1.82 -0.79 1.38; Ni 0.65 1.48 2.24; Zr -1.78 1.38 1.63; Zr 2.32 1.63 0.12; Zr 0.04 -2.75 0.73; Zr -2.72 -0.83 -0.38; Zr 2.13 -1.41 -1.42; Zr -0.75 -0.34 -3.09; Ni -1.96 -1.73 2.03; Zr 0.09 -0.74 3.36; Ni -2.72 2.28 -0.48"}, "moving_most_across_the_top": "Ni, 2.4 Å from the guest", "at_the_end": {"neighbours": {"Ni": {"count": 3, "shortest_Å": 2.42, "mean_Å": 2.62}, "Zr": {"count": 6, "shortest_Å": 2.8, "mean_Å": 2.89}}, "charge_e": -0.91, "volume_Å³": 21.1, "moment_μB": 0.0}, "jump_Å": 2.05, "neighbours_left_behind": 6, "other_atoms_that_moved_over_1_Å": ["Ni 2.3"], "band": [[0.0, 0.0], [0.1, 0.13], [0.3, 0.28], [0.5, 0.16], [0.7, -0.01], [0.9, 0.02], [1.3, 0.12], [1.7, 0.09], [2.0, 0.04]], "band's_warnings": ["neb_end_point"], "other_bands'_tops_eV": ["1.17", "1.38", "1.17 (unfinished)", "1.24 (unfinished)", "1.38 (unfinished)", "1.44 (unfinished)"], "moved_with_spin": false, "rise_in_the_cell's_pressure_from_start_to_top_GPa": -0.11}}, {"cell": 2, "took_the_site_of_a_host_atom": "Ni", "solution_energy_eV": {"r²SCAN": -0.98, "PBEsol": -0.93, "RPBE": -0.82}, "barrier_eV": {"r²SCAN": 1.25, "PBEsol": 1.38, "RPBE": 1.26}, "top_over_the_element_eV": {"r²SCAN": 0.27, "PBEsol": 0.45, "RPBE": 0.44}, "end_over_start_eV": {"r²SCAN": 0.19, "PBEsol": 0.21, "RPBE": 0.19}, "log10_of_the_hop's_rate_per_s": {"100 °C": {"r²SCAN": -4.0, "PBEsol": -5.8, "RPBE": -4.1, "spread": 1.8}, "400 °C": {"r²SCAN": 3.8, "PBEsol": 2.8, "RPBE": 3.7, "spread": 1.0}}, "in_r²SCAN": {"start's_distance_from_the_void_Å": 2.6, "at_the_start": {"neighbours": {"Ni": {"count": 3, "shortest_Å": 2.3, "mean_Å": 2.43}, "Zr": {"count": 7, "shortest_Å": 2.71, "mean_Å": 2.95}}, "charge_e": -0.71, "volume_Å³": 18.0, "moment_μB": 0.0, "atoms_near": "Ni -1.11 -0.65 -1.91; Ni -0.41 -1.67 1.79; Ni -0.44 2.47 -0.02; Zr -0.77 1.29 2.25; Zr 1.45 -0.86 -2.24; Zr 2.25 1.70 -0.30; Zr -2.87 -0.24 0.38; Zr 2.08 -0.96 1.82; Ni 0.57 1.49 -2.55; Zr -0.53 -2.97 -0.67; Zr -1.97 1.81 -2.09"}, "host_atoms_displaced_over_1_Å_at_the_start": {"Ni": 1}, "rise_in_the_cell's_pressure_on_insertion_GPa": 1.33, "estimated_change_at_a_relaxed_volume_eV": {"solution_energy": -0.06, "barrier": -0.05}, "at_the_top": {"neighbours": {"Ni": {"count": 3, "shortest_Å": 2.21, "mean_Å": 2.3}, "Zr": {"count": 6, "shortest_Å": 2.66, "mean_Å": 2.97}}, "charge_e": -0.64, "volume_Å³": 18.0, "moment_μB": 0.0, "atoms_near": "Ni 0.12 1.65 -1.47; Ni 0.78 -0.99 1.85; Ni -1.74 -1.68 0.52; Zr 0.47 -2.43 -0.99; Zr -2.46 1.18 0.11; Zr 0.14 2.27 1.60; Zr 1.99 0.20 -2.36; Zr 2.96 0.06 1.34; Zr -1.27 -0.46 3.04; Zr -2.11 -0.16 -2.69"}, "moving_most_across_the_top": "the guest", "at_the_end": {"neighbours": {"Ni": {"count": 3, "shortest_Å": 2.3, "mean_Å": 2.52}, "Zr": {"count": 6, "shortest_Å": 2.67, "mean_Å": 2.74}}, "charge_e": -0.99, "volume_Å³": 18.3, "moment_μB": 0.0}, "jump_Å": 2.09, "neighbours_left_behind": 5, "other_atoms_that_moved_over_1_Å": ["Ni 2.5"], "band": [[0.0, 0.0], [0.7, 0.68], [1.4, 1.27], [1.8, 1.25], [2.3, 0.86], [2.2, 0.59], [2.1, 0.23]], "other_bands'_tops_eV": ["1.27", "1.43", "1.48", "1.59 (unfinished)", "2.02 (unfinished)"], "moved_with_spin": false, "rise_in_the_cell's_pressure_from_start_to_top_GPa": 0.46}}, {"cell": 2, "solution_energy_eV": {"r²SCAN": -0.36, "PBEsol": -0.26, "RPBE": -0.18}, "barrier_eV": {"r²SCAN": 0.44, "PBEsol": 0.36, "RPBE": 0.34}, "top_over_the_element_eV": {"r²SCAN": 0.09, "PBEsol": 0.1, "RPBE": 0.16}, "end_over_start_eV": {"r²SCAN": 0.33, "PBEsol": 0.24, "RPBE": 0.23}, "log10_of_the_hop's_rate_per_s": {"100 °C": {"r²SCAN": 6.9, "PBEsol": 8.0, "RPBE": 8.3, "spread": 1.4}, "400 °C": {"r²SCAN": 9.8, "PBEsol": 10.4, "RPBE": 10.6, "spread": 0.8}}, "in_r²SCAN": {"start's_distance_from_the_void_Å": 0.5, "at_the_start": {"neighbours": {"Ni": {"count": 4, "shortest_Å": 2.44, "mean_Å": 2.62}, "Zr": {"count": 7, "shortest_Å": 2.59, "mean_Å": 2.88}}, "charge_e": -0.96, "volume_Å³": 18.6, "moment_μB": 0.0, "atoms_near": "Ni -2.42 -0.30 -0.07; Ni 0.77 -0.14 2.43; Zr -0.68 2.33 -0.91; Zr 2.44 -0.89 0.26; Ni 1.94 1.64 -0.70; Zr -0.74 -2.10 1.58; Zr -0.40 -1.99 -1.92; Ni -1.65 0.19 -2.30; Zr -1.88 0.93 2.08; Zr 1.32 2.44 1.67; Zr 1.37 0.48 -2.90"}, "host_atoms_displaced_over_1_Å_at_the_start": {}, "rise_in_the_cell's_pressure_on_insertion_GPa": 1.37, "estimated_change_at_a_relaxed_volume_eV": {"solution_energy": -0.07, "barrier": -0.01}, "at_the_top": {"neighbours": {"Ni": {"count": 2, "shortest_Å": 2.32, "mean_Å": 2.35}, "Zr": {"count": 5, "shortest_Å": 2.61, "mean_Å": 2.76}}, "charge_e": -0.91, "volume_Å³": 20.0, "moment_μB": 0.0, "atoms_near": "Ni -1.54 1.73 -0.10; Ni -0.22 0.77 -2.24; Zr 0.87 -1.59 1.89; Zr 1.33 -1.37 -1.94; Zr -1.96 -1.93 -0.62; Zr 0.99 2.55 -0.70; Zr -0.28 1.58 2.35; Ni -2.68 0.38 -1.86; Ni 2.21 0.59 2.50; Zr -3.19 0.39 1.22; Ni -1.68 -0.85 2.92; Zr 3.54 0.04 0.28"}, "moving_most_across_the_top": "the guest", "at_the_end": {"neighbours": {"Ni": {"count": 3, "shortest_Å": 2.34, "mean_Å": 2.44}, "Zr": {"count": 6, "shortest_Å": 2.74, "mean_Å": 2.85}}, "charge_e": -0.83, "volume_Å³": 19.2, "moment_μB": 0.0}, "jump_Å": 2.23, "neighbours_left_behind": 5, "other_atoms_that_moved_over_1_Å": ["Ni 1.9"], "band": [[0.0, 0.0], [0.1, 0.12], [0.4, 0.23], [0.8, 0.29], [1.4, 0.48], [1.7, 0.53], [2.0, 0.45], [2.2, 0.4]], "other_bands'_tops_eV": ["0.53", "0.76", "0.76 (unfinished)", "0.76 (unfinished)", "1.26 (unfinished)"], "moved_with_spin": false, "rise_in_the_cell's_pressure_from_start_to_top_GPa": 0.11}}, {"cell": 3, "took_the_site_of_a_host_atom": "Ni", "solution_energy_eV": {"r²SCAN": -0.57, "PBEsol": -0.64, "RPBE": -0.6}, "barrier_eV": {"r²SCAN": 0.9, "PBEsol": 1.08, "RPBE": 0.9}, "top_over_the_element_eV": {"r²SCAN": 0.33, "PBEsol": 0.44, "RPBE": 0.31}, "end_over_start_eV": {"r²SCAN": 0.33, "PBEsol": 0.35, "RPBE": 0.33}, "log10_of_the_hop's_rate_per_s": {"100 °C": {"r²SCAN": 0.8, "PBEsol": -1.7, "RPBE": 0.7, "spread": 2.5}, "400 °C": {"r²SCAN": 6.4, "PBEsol": 5.1, "RPBE": 6.4, "spread": 1.3}}, "host_settled_by_eV": {"r²SCAN": 0.3}, "in_r²SCAN": {"start's_distance_from_the_void_Å": 2.1, "at_the_start": {"neighbours": {"Ni": {"count": 3, "shortest_Å": 2.34, "mean_Å": 2.5}, "Zr": {"count": 7, "shortest_Å": 2.75, "mean_Å": 2.91}}, "charge_e": -0.83, "volume_Å³": 18.8, "moment_μB": 0.0, "atoms_near": "Ni 1.31 0.89 -1.73; Ni -1.26 1.80 1.29; Ni -0.53 -2.41 -0.89; Zr -2.23 -1.28 0.95; Zr 1.24 -2.22 1.14; Zr 1.64 2.06 1.04; Zr -1.03 2.50 -1.12; Zr -1.49 -0.39 -2.53; Zr -0.25 0.18 2.98; Ni -2.98 0.70 -0.66; Zr 1.71 -1.57 -2.12"}, "host_atoms_displaced_over_1_Å_at_the_start": {"Ni": 2, "Zr": 1}, "rise_in_the_cell's_pressure_on_insertion_GPa": 1.19, "estimated_change_at_a_relaxed_volume_eV": {"solution_energy": -0.04, "barrier": -0.06}, "at_the_top": {"neighbours": {"Ni": {"count": 3, "shortest_Å": 2.34, "mean_Å": 2.52}, "Zr": {"count": 7, "shortest_Å": 2.66, "mean_Å": 2.94}}, "charge_e": -0.79, "volume_Å³": 18.1, "moment_μB": 0.0, "atoms_near": "Ni -0.08 0.00 -2.34; Ni -1.50 1.97 0.55; Zr 1.12 2.41 0.14; Ni 0.18 -1.99 1.79; Zr 1.04 -2.48 -0.44; Zr -1.55 0.13 2.27; Zr -2.48 -1.19 -0.46; Zr 2.49 -0.25 1.36; Ni 0.87 1.49 2.55; Zr 2.66 0.45 -2.04; Zr -1.92 2.14 -1.86; Ni -1.07 -2.45 -2.17"}, "moving_most_across_the_top": "the guest", "at_the_end": {"neighbours": {"Ni": {"count": 2, "shortest_Å": 2.39, "mean_Å": 2.47}, "Zr": {"count": 7, "shortest_Å": 2.71, "mean_Å": 2.78}}, "charge_e": -1.24, "volume_Å³": 20.2, "moment_μB": 0.0}, "jump_Å": 2.62, "neighbours_left_behind": 6, "other_atoms_that_moved_over_1_Å": ["Ni 1.7", "Zr 1.5", "Ni 1.4", "Zr 1.3", "Ni 1.2"], "band": [[0.0, 0.0], [0.1, 0.06], [0.4, 0.37], [0.8, 0.9], [1.3], [1.7, 0.96], [2.1, 0.56], [2.3, 0.4], [2.5, 0.53], [2.6, 0.47], [2.6, 0.37]], "other_bands'_tops_eV": ["1.25 (unfinished)", "1.30 (unfinished)", "1.33 (unfinished)", "1.36 (unfinished)", "2.34 (unfinished)"], "moved_with_spin": false, "rise_in_the_cell's_pressure_from_start_to_top_GPa": 0.59}}, {"cell": 3, "solution_energy_eV": {"r²SCAN": -0.63, "PBEsol": -0.61, "RPBE": -0.57}, "barrier_eV": {"r²SCAN": 0.86, "PBEsol": 0.92, "RPBE": 0.93}, "top_over_the_element_eV": {"r²SCAN": 0.23, "PBEsol": 0.31, "RPBE": 0.36}, "end_over_start_eV": {"r²SCAN": 0.08, "PBEsol": 0.12, "RPBE": 0.2}, "log10_of_the_hop's_rate_per_s": {"100 °C": {"r²SCAN": 1.3, "PBEsol": 0.5, "RPBE": 0.3, "spread": 1.0}, "400 °C": {"r²SCAN": 6.7, "PBEsol": 6.3, "RPBE": 6.2, "spread": 0.5}}, "host_settled_by_eV": {"r²SCAN": 0.12}, "in_r²SCAN": {"start's_distance_from_the_void_Å": 1.0, "at_the_start": {"neighbours": {"Ni": {"count": 4, "shortest_Å": 2.4, "mean_Å": 2.62}, "Zr": {"count": 7, "shortest_Å": 2.76, "mean_Å": 2.95}}, "charge_e": -0.67, "volume_Å³": 17.9, "moment_μB": 0.0, "atoms_near": "Ni 1.66 1.19 1.27; Ni -0.02 2.46 -0.22; Ni -1.81 -0.50 1.97; Zr -2.47 1.23 0.08; Zr 0.90 -1.32 2.29; Zr 0.06 -1.44 -2.43; Ni -2.28 -0.61 -1.68; Zr 2.83 -0.79 -0.31; Zr -1.43 -2.58 0.32; Zr -0.39 1.55 -2.68; Ni 1.21 -2.94 0.21; Zr -0.58 1.84 2.56"}, "host_atoms_displaced_over_1_Å_at_the_start": {"Ni": 1, "Zr": 1}, "rise_in_the_cell's_pressure_on_insertion_GPa": 1.46, "estimated_change_at_a_relaxed_volume_eV": {"solution_energy": -0.08, "barrier": -0.02}, "at_the_top": {"neighbours": {"Ni": {"count": 4, "shortest_Å": 2.2, "mean_Å": 2.38}, "Zr": {"count": 4, "shortest_Å": 2.67, "mean_Å": 2.74}}, "charge_e": -0.54, "volume_Å³": 16.2, "moment_μB": 0.0, "atoms_near": "Ni 2.18 0.25 -0.14; Ni -1.90 -1.11 0.84; Ni -0.01 1.87 -1.45; Ni -0.06 -0.66 2.50; Zr -2.36 0.66 -1.07; Zr 1.06 -2.27 0.95; Zr -1.00 1.81 1.82; Zr 0.13 -1.37 -2.52; Ni 1.51 1.31 2.41; Zr 1.30 3.21 0.37"}, "moving_most_across_the_top": "the guest", "at_the_end": {"neighbours": {"Ni": {"count": 4, "shortest_Å": 2.36, "mean_Å": 2.43}, "Zr": {"count": 6, "shortest_Å": 2.83, "mean_Å": 2.99}}, "charge_e": -0.37, "volume_Å³": 16.4, "moment_μB": 0.0}, "jump_Å": 2.05, "neighbours_left_behind": 5, "other_atoms_that_moved_over_1_Å": ["Ni 2.1", "Zr 1.7", "Ni 1.6", "Zr 1.5"], "band": [[0.0, 0.0], [0.1, 0.04], [0.1, 0.12], [0.2, 0.28], [0.5, 0.65], [0.9, 0.85], [1.3, 0.93], [1.6, 0.87], [1.7, 0.74], [1.9, 0.38], [2.0, 0.18]], "other_bands'_tops_eV": ["0.93", "1.16", "1.20", "1.09 (unfinished)", "1.23 (unfinished)"], "moved_with_spin": false, "rise_in_the_cell's_pressure_from_start_to_top_GPa": 0.2}}], "run_times": ["a search for paths on the learned potential PET-MAD-S 1.6 (101 atoms): 4,900 s on 16 vCPUs (AMD EPYC).", "r²SCAN relaxations and elastic bands in our DFT code, for a guest in a void, 17 runs (101 atoms): 55 to 131 s each on one H100.", "searches for saddles and their ends with a learned potential, and not DFT, 9 runs (101 atoms): 97 to 167 s each on one shared H100.", "searches for lower electronic states, and single points in r²SCAN, PBEsol and RPBE, in our DFT code, 8 runs (100 to 101 atoms): 39 to 120 s each on one H100.", "a search for paths on the learned potential PET-MAD-S 1.6, 2 runs (101 atoms): 1,718 to 3,136 s each on 4 vCPUs (AMD EPYC).", "r²SCAN relaxation of an element's crystal in our DFT code (4 atoms): 23 s on 8 vCPUs (AMD EPYC).", "PBEsol relaxation of an element's crystal in our DFT code (4 atoms): 18 s on 8 vCPUs (AMD EPYC).", "RPBE relaxation of an element's crystal in our DFT code (4 atoms): 18 s on 8 vCPUs (AMD EPYC).", "searches for lower electronic states, and single points in r²SCAN, PBEsol and RPBE, in our DFT code, 3 runs (100 atoms): 38 to 57 s each on one H200."]}